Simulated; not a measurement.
{"material": "amorphous Sc₀.₇Al₀.₃O₁.₂₉N₀.₁₄ on GaN", "family": "amorphous insulators on GaN and silicon carbide", "design": {"channel": "GaN", "host": "Sc", "guest": "Al", "share": 0.3, "nitrogen": 0.1}, "what": "one periodic stack of amorphous Sc₀.₇Al₀.₃O₁.₂₉N₀.₁₄ and GaN(0001), with two interfaces", "formula": "Al15Ga120Sc35H18N128O72", "method": "Quenched from the melt with the learned potential PET-MAD, and partly relaxed in r²SCAN with the channel's inner planes held. The barriers use this stack's line-up, HSE06 edges for the channel, and dielectric-dependent PBE0 edges for the vibrating glass. The channel is two mirrored halves, whose backs are capped with hydrogen and face each other across a gap.", "check_against_measurements": {"summary": "Barriers for holes were compared with 18 photoemission values from three groups, mostly of simple oxides on GaN. A change of insulator within one group's values was 0.63 eV off, against 1.03 eV for predicting no change, but among the metal oxides alone it was hardly better than predicting no change. Barriers for electrons failed the same check (1.6 eV off, no better than no change), and oxynitrides, the interface's own dipole and the other properties are unchecked.", "properties": {"barrier for holes": {"bar": "missed, with an error in a change of 0.63 eV, where 0.5 was allowed and predicting no change gives 1.03", "least_change_taken_as_resolved": "0.65 eV"}}, "failed": {"barrier for electrons": "an error in a change of 1.63 eV, against a bar of 0.50 and 1.60 for predicting no change"}}, "known_limit": "Against 12 measured cases on GaN and SiC, ten of this method's conduction edges were within about 0.8 eV, as often high as low. MgO's was about 3 eV too low, and that of an oxide of Al and Ti 1.5 eV too high. So a change in the barrier for electrons between insulators was no better than predicting none.", "caveats": ["By our own rule, a cell is partly crystallised if its cations' strongest Bragg peak is over half a perfect crystal's. Glassy ones have 0.15 to 0.4 of it, and some lie between.", "The hybrid's gaps of these glasses can miss those of real films by about 2 eV either way. Silica's is 9.9 eV against a measured 8.9 (Afanas'ev and Stesmans, 2000), and MgO's barriers on GaN are 2.3 eV for holes and 0.1 for electrons, against a measured 1.2 and 2.8 (Supardan and colleagues, 2019)."], "quench_ps": 13.8, "partly_crystallised": false, "strongest_bragg_peak_of_the_cations": 0.21, "barriers_ev": {"electrons": 1.877, "holes": 0.241}, "r2scan_gap_at_one_k_point_ev": 1.837, "largest_force_left_ev_angstrom": 0.047, "structure_from_learned_potential": {"lattice_angstrom": [[9.567, 5.524, 0.0], [-9.567, 5.524, 0.0], [0.0, 0.0, 46.718]], "sites_fractional": [["Ga", 0.0021, 0.5043, 0.5989], ["Ga", 0.1696, 0.8335, 0.6006], ["Ga", 0.0019, 0.0016, 0.5994], ["Ga", 0.167, 0.3336, 0.5997], ["Ga", 0.3336, 0.668, 0.6019], ["Ga", 0.3374, 0.1703, 0.6008], ["Ga", 0.501, 0.4966, 0.601], ["Ga", 0.6671, 0.8325, 0.5998], ["Ga", 0.5022, 0.0018, 0.6008], ["Ga", 0.6674, 0.3318, 0.6001], ["Ga", 0.8327, 0.6666, 0.6001], ["Ga", 0.8322, 0.1664, 0.5977], ["N", 0.1701, 0.6694, 0.5862], ["N", 0.3351, 0.0019, 0.5876], ["N", 0.17, 0.1672, 0.5865], ["N", 0.3357, 0.502, 0.5879], ["N", 0.5006, 0.8343, 0.5872], ["N", 0.5016, 0.3325, 0.5862], ["N", 0.6651, 0.6655, 0.5865], ["N", 0.834, 0.9991, 0.5862], ["N", 0.6654, 0.1659, 0.5856], ["N", 0.8324, 0.4997, 0.5868], ["N", 0.0026, 0.8338, 0.5868], ["N", 0.0002, 0.335, 0.5859], ["Ga", 0.1677, 0.6674, 0.5448], ["Ga", 0.3337, 0.0004, 0.5454], ["Ga", 0.1675, 0.1667, 0.5449], ["Ga", 0.3342, 0.5009, 0.5456], ["Ga", 0.4998, 0.8334, 0.5453], ["Ga", 0.5001, 0.3332, 0.5448], ["Ga", 0.6662, 0.6662, 0.545], ["Ga", 0.8333, 0.9994, 0.5445], ["Ga", 0.6659, 0.1665, 0.5444], ["Ga", 0.8329, 0.4998, 0.5449], ["Ga", 0.0006, 0.8332, 0.545], ["Ga", 0.0003, 0.3338, 0.5445], ["N", 0.0, 0.5, 0.5313], ["N", 0.1667, 0.8333, 0.5313], ["N", 0.0, 0.0, 0.5313], ["N", 0.1667, 0.3333, 0.5313], ["N", 0.3333, 0.6667, 0.5313], ["N", 0.3333, 0.1667, 0.5313], ["N", 0.5, 0.5, 0.5313], ["N", 0.6667, 0.8333, 0.5313], ["N", 0.5, 0.0, 0.5313], ["N", 0.6667, 0.3333, 0.5313], ["N", 0.8333, 0.6667, 0.5313], ["N", 0.8333, 0.1667, 0.5313], ["Ga", 0.0, 0.5, 0.4894], ["Ga", 0.1667, 0.8333, 0.4894], ["Ga", 0.0, 0.0, 0.4894], ["Ga", 0.1667, 0.3333, 0.4894], ["Ga", 0.3333, 0.6667, 0.4894], ["Ga", 0.3333, 0.1667, 0.4894], ["Ga", 0.5, 0.5, 0.4894], ["Ga", 0.6667, 0.8333, 0.4894], ["Ga", 0.5, 0.0, 0.4894], ["Ga", 0.6667, 0.3333, 0.4894], ["Ga", 0.8333, 0.6667, 0.4894], ["Ga", 0.8333, 0.1667, 0.4894], ["N", 0.1667, 0.6667, 0.4757], ["N", 0.3333, 1.0, 0.4757], ["N", 0.1667, 0.1667, 0.4757], ["N", 0.3333, 0.5, 0.4757], ["N", 0.5, 0.8333, 0.4757], ["N", 0.5, 0.3333, 0.4757], ["N", 0.6667, 0.6667, 0.4757], ["N", 0.8333, 1.0, 0.4757], ["N", 0.6667, 0.1667, 0.4757], ["N", 0.8333, 0.5, 0.4757], ["N", 0.0, 0.8333, 0.4757], ["N", 1.0, 0.3333, 0.4757], ["Ga", 0.1667, 0.6667, 0.4338], ["Ga", 0.3333, 1.0, 0.4338], ["Ga", 0.1667, 0.1667, 0.4338], ["Ga", 0.3333, 0.5, 0.4338], ["Ga", 0.5, 0.8333, 0.4338], ["Ga", 0.5, 0.3333, 0.4338], ["Ga", 0.6667, 0.6667, 0.4338], ["Ga", 0.8333, 1.0, 0.4338], ["Ga", 0.6667, 0.1667, 0.4338], ["Ga", 0.8333, 0.5, 0.4338], ["Ga", 0.0, 0.8333, 0.4338], ["Ga", 1.0, 0.3333, 0.4338], ["N", 0.0, 0.5, 0.4201], ["N", 0.1667, 0.8333, 0.4201], ["N", 0.0, 0.0, 0.4201], ["N", 0.1667, 0.3333, 0.4201], ["N", 0.3333, 0.6667, 0.4201], ["N", 0.3333, 0.1667, 0.4201], ["N", 0.5, 0.5, 0.4201], ["N", 0.6667, 0.8333, 0.4201], ["N", 0.5, 0.0, 0.4201], ["N", 0.6667, 0.3333, 0.4201], ["N", 0.8333, 0.6667, 0.4201], ["N", 0.8333, 0.1667, 0.4201], ["Ga", 0.0, 0.5, 0.3782], ["Ga", 0.1667, 0.8333, 0.3782], ["Ga", 0.0, 0.0, 0.3782], ["Ga", 0.1667, 0.3333, 0.3782], ["Ga", 0.3333, 0.6667, 0.3782], ["Ga", 0.3333, 0.1667, 0.3782], ["Ga", 0.5, 0.5, 0.3782], ["Ga", 0.6667, 0.8333, 0.3782], ["Ga", 0.5, 0.0, 0.3782], ["Ga", 0.6667, 0.3333, 0.3782], ["Ga", 0.8333, 0.6667, 0.3782], ["Ga", 0.8333, 0.1667, 0.3782], ["N", 0.1667, 0.6667, 0.3645], ["N", 0.3333, 1.0, 0.3645], ["N", 0.1667, 0.1667, 0.3645], ["N", 0.3333, 0.5, 0.3645], ["N", 0.5, 0.8333, 0.3645], ["N", 0.5, 0.3333, 0.3645], ["N", 0.6667, 0.6667, 0.3645], ["N", 0.8333, 1.0, 0.3645], ["N", 0.6667, 0.1667, 0.3645], ["N", 0.8333, 0.5, 0.3645], ["N", 0.0, 0.8333, 0.3645], ["N", 1.0, 0.3333, 0.3645], ["H", 0.3333, 1.0, 0.3427], ["H", 0.1667, 0.1667, 0.3427], ["H", 0.3333, 0.5, 0.3427], ["H", 0.5, 0.8333, 0.3427], ["H", 0.6667, 0.6667, 0.3427], ["H", 0.6667, 0.1667, 0.3427], ["H", 0.8333, 0.5, 0.3427], ["H", 0.0, 0.8333, 0.3427], ["H", 1.0, 0.3333, 0.3427], ["Ga", 0.9965, 0.5029, 0.002], ["Ga", 0.1674, 0.8392, 0.997], ["Ga", 0.9943, 0.0007, 0.0046], ["Ga", 0.1632, 0.3327, 0.9972], ["Ga", 0.3284, 0.667, 0.0011], ["Ga", 0.3269, 0.1659, 0.002], ["Ga", 0.4976, 0.4993, 0.0066], ["Ga", 0.6572, 0.8289, 0.9974], ["Ga", 0.4976, 0.0008, 0.0002], ["Ga", 0.6705, 0.3331, 0.9948], ["Ga", 0.8283, 0.662, 0.0012], ["Ga", 0.8269, 0.1668, 0.0012], ["N", 0.1649, 0.6721, 0.0137], ["N", 0.3321, 0.001, 0.0138], ["N", 0.1639, 0.172, 0.0152], ["N", 0.3294, 0.499, 0.0134], ["N", 0.4962, 0.8331, 0.0135], ["N", 0.5026, 0.3339, 0.0124], ["N", 0.6628, 0.6687, 0.0143], ["N", 0.8205, 0.9947, 0.0144], ["N", 0.6602, 0.1684, 0.0138], ["N", 0.8265, 0.4949, 0.0144], ["N", 0.9974, 0.8304, 0.0132], ["N", 0.9992, 0.3338, 0.013], ["Ga", 0.1665, 0.6683, 0.0555], ["Ga", 0.333, 0.999, 0.0555], ["Ga", 0.1669, 0.1686, 0.0563], ["Ga", 0.331, 0.4994, 0.0561], ["Ga", 0.5006, 0.8339, 0.0554], ["Ga", 0.5018, 0.332, 0.0556], ["Ga", 0.6679, 0.6691, 0.0564], ["Ga", 0.8304, 0.9991, 0.0559], ["Ga", 0.6655, 0.1674, 0.0553], ["Ga", 0.8315, 0.4981, 0.0556], ["Ga", 0.0007, 0.8323, 0.0554], ["Ga", 0.0003, 0.333, 0.0552], ["N", 0.0, 0.5, 0.0693], ["N", 0.1667, 0.8333, 0.0693], ["N", 0.0, 0.0, 0.0693], ["N", 0.1667, 0.3333, 0.0693], ["N", 0.3333, 0.6667, 0.0693], ["N", 0.3333, 0.1667, 0.0693], ["N", 0.5, 0.5, 0.0693], ["N", 0.6667, 0.8333, 0.0693], ["N", 0.5, 0.0, 0.0693], ["N", 0.6667, 0.3333, 0.0693], ["N", 0.8333, 0.6667, 0.0693], ["N", 0.8333, 0.1667, 0.0693], ["Ga", 0.0, 0.5, 0.1112], ["Ga", 0.1667, 0.8333, 0.1112], ["Ga", 0.0, 0.0, 0.1112], ["Ga", 0.1667, 0.3333, 0.1112], ["Ga", 0.3333, 0.6667, 0.1112], ["Ga", 0.3333, 0.1667, 0.1112], ["Ga", 0.5, 0.5, 0.1112], ["Ga", 0.6667, 0.8333, 0.1112], ["Ga", 0.5, 0.0, 0.1112], ["Ga", 0.6667, 0.3333, 0.1112], ["Ga", 0.8333, 0.6667, 0.1112], ["Ga", 0.8333, 0.1667, 0.1112], ["N", 0.1667, 0.6667, 0.1249], ["N", 0.3333, 1.0, 0.1249], ["N", 0.1667, 0.1667, 0.1249], ["N", 0.3333, 0.5, 0.1249], ["N", 0.5, 0.8333, 0.1249], ["N", 0.5, 0.3333, 0.1249], ["N", 0.6667, 0.6667, 0.1249], ["N", 0.8333, 1.0, 0.1249], ["N", 0.6667, 0.1667, 0.1249], ["N", 0.8333, 0.5, 0.1249], ["N", 0.0, 0.8333, 0.1249], ["N", 1.0, 0.3333, 0.1249], ["Ga", 0.1667, 0.6667, 0.1668], ["Ga", 0.3333, 1.0, 0.1668], ["Ga", 0.1667, 0.1667, 0.1668], ["Ga", 0.3333, 0.5, 0.1668], ["Ga", 0.5, 0.8333, 0.1668], ["Ga", 0.5, 0.3333, 0.1668], ["Ga", 0.6667, 0.6667, 0.1668], ["Ga", 0.8333, 1.0, 0.1668], ["Ga", 0.6667, 0.1667, 0.1668], ["Ga", 0.8333, 0.5, 0.1668], ["Ga", 0.0, 0.8333, 0.1668], ["Ga", 1.0, 0.3333, 0.1668], ["N", 0.0, 0.5, 0.1805], ["N", 0.1667, 0.8333, 0.1805], ["N", 0.0, 0.0, 0.1805], ["N", 0.1667, 0.3333, 0.1805], ["N", 0.3333, 0.6667, 0.1805], ["N", 0.3333, 0.1667, 0.1805], ["N", 0.5, 0.5, 0.1805], ["N", 0.6667, 0.8333, 0.1805], ["N", 0.5, 0.0, 0.1805], ["N", 0.6667, 0.3333, 0.1805], ["N", 0.8333, 0.6667, 0.1805], ["N", 0.8333, 0.1667, 0.1805], ["Ga", 0.0, 0.5, 0.2224], ["Ga", 0.1667, 0.8333, 0.2224], ["Ga", 0.0, 0.0, 0.2224], ["Ga", 0.1667, 0.3333, 0.2224], ["Ga", 0.3333, 0.6667, 0.2224], ["Ga", 0.3333, 0.1667, 0.2224], ["Ga", 0.5, 0.5, 0.2224], ["Ga", 0.6667, 0.8333, 0.2224], ["Ga", 0.5, 0.0, 0.2224], ["Ga", 0.6667, 0.3333, 0.2224], ["Ga", 0.8333, 0.6667, 0.2224], ["Ga", 0.8333, 0.1667, 0.2224], ["N", 0.1667, 0.6667, 0.2361], ["N", 0.3333, 1.0, 0.2361], ["N", 0.1667, 0.1667, 0.2361], ["N", 0.3333, 0.5, 0.2361], ["N", 0.5, 0.8333, 0.2361], ["N", 0.5, 0.3333, 0.2361], ["N", 0.6667, 0.6667, 0.2361], ["N", 0.8333, 1.0, 0.2361], ["N", 0.6667, 0.1667, 0.2361], ["N", 0.8333, 0.5, 0.2361], ["N", 0.0, 0.8333, 0.2361], ["N", 1.0, 0.3333, 0.2361], ["H", 0.3333, 1.0, 0.2579], ["H", 0.1667, 0.1667, 0.2579], ["H", 0.3333, 0.5, 0.2579], ["H", 0.5, 0.8333, 0.2579], ["H", 0.6667, 0.6667, 0.2579], ["H", 0.6667, 0.1667, 0.2579], ["H", 0.8333, 0.5, 0.2579], ["H", 0.0, 0.8333, 0.2579], ["H", 1.0, 0.3333, 0.2579], ["O", 0.9045, 0.8778, 0.802], ["O", 0.5412, 0.6345, 0.7497], ["O", 0.0936, 0.6833, 0.7927], ["O", 0.3263, 0.6754, 0.9614], ["Al", 0.3166, 0.9424, 0.9299], ["O", 0.9763, 0.2691, 0.7408], ["O", 0.2603, 0.2266, 0.9125], ["O", 0.1116, 0.482, 0.6877], ["N", 0.8373, 0.8331, 0.69], ["N", 0.6325, 0.808, 0.955], ["N", 0.4475, 0.1143, 0.9132], ["Sc", 0.789, 0.156, 0.7179], ["Sc", 0.6601, 0.4054, 0.8124], ["O", 0.794, 0.1528, 0.9628], ["Sc", 0.6747, 0.7996, 0.7226], ["N", 0.4166, 0.0219, 0.7462], ["Al", 0.4719, 0.8168, 0.9447], ["Sc", 0.99, 0.3366, 0.6568], ["O", 0.5601, 0.5064, 0.806], ["Al", 0.2857, 0.384, 0.9274], ["O", 0.9924, 0.1769, 0.6848], ["Sc", 0.667, 0.656, 0.6633], ["Sc", 0.3341, 0.0029, 0.6668], ["O", 0.1875, 0.3836, 0.8428], ["Al", 0.4406, 0.8879, 0.7283], ["O", 0.6762, 0.228, 0.734], ["O", 0.0913, 0.908, 0.7538], ["O", 0.1767, 0.8363, 0.6409], ["O", 0.4818, 0.3187, 0.7378], ["O", 0.8822, 0.5714, 0.735], ["O", 0.6348, 0.4727, 0.687], ["O", 0.9875, 0.0249, 0.9668], ["O", 0.1619, 0.6442, 0.8522], ["O", 0.3156, 0.5354, 0.7939], ["O", 0.7792, 0.6166, 0.9637], ["O", 0.1683, 0.0022, 0.6827], ["O", 0.6767, 0.0735, 0.8071], ["Sc", 0.3945, 0.4625, 0.8305], ["Sc", 0.7084, 0.6995, 0.7868], ["Sc", 0.8196, 0.0022, 0.9439], ["O", 0.4859, 0.5875, 0.8608], ["Sc", 0.2516, 0.8779, 0.7724], ["O", 0.8335, 0.6827, 0.6389], ["O", 0.272, 0.4422, 0.742], ["Al", 0.3759, 0.6065, 0.7592], ["N", 0.7776, 0.8556, 0.865], ["O", 0.8176, 0.1658, 0.6372], ["O", 0.295, 0.3266, 0.6924], ["O", 0.3354, 0.6911, 0.6413], ["Sc", 0.4705, 0.2736, 0.9379], ["Sc", 0.596, 0.1409, 0.7756], ["O", 0.4984, 0.9841, 0.9585], ["O", 0.9973, 0.5298, 0.9633], ["O", 0.6263, 0.9466, 0.7342], ["O", 0.3764, 0.839, 0.8036], ["Sc", 0.1465, 0.5351, 0.9381], ["Sc", 0.5026, 0.8268, 0.6646], ["Sc", 0.1335, 0.3469, 0.7106], ["Al", 0.9167, 0.9004, 0.8387], ["Al", 0.0673, 0.9941, 0.7847], ["Al", 0.5254, 0.3324, 0.6591], ["Sc", 0.1755, 0.1772, 0.6643], ["O", 0.7189, 0.0662, 0.9129], ["O", 0.9993, 0.6798, 0.6869], ["O", 0.7969, 0.6354, 0.91], ["Al", 0.3472, 0.1042, 0.8237], ["O", 0.1428, 0.3109, 0.6382], ["O", 0.1682, 0.9306, 0.9054], ["O", 0.6817, 0.0251, 0.6813], ["Al", 0.1408, 0.2093, 0.8328], ["O", 0.6107, 0.7816, 0.8124], ["O", 0.5112, 0.0116, 0.6411], ["N", 0.67, 0.3162, 0.9527], ["O", 0.9795, 0.7897, 0.8525], ["O", 0.3164, 0.2319, 0.8413], ["Al", 0.6032, 0.7574, 0.8519], ["Sc", 0.967, 0.6355, 0.8314], ["Sc", 0.2212, 0.6296, 0.8116], ["O", 0.2213, 0.4672, 0.9052], ["O", 0.19, 0.8854, 0.9584], ["Sc", 0.8256, 0.4846, 0.6967], ["O", 0.6509, 0.3027, 0.6396], ["Sc", 0.3385, 0.8358, 0.8702], ["O", 0.0004, 0.0038, 0.6393], ["O", 0.9162, 0.2499, 0.8603], ["O", 0.5055, 0.1994, 0.8062], ["O", 0.8058, 0.7865, 0.7494], ["Sc", 0.846, 0.2768, 0.8225], ["O", 0.3441, 0.0028, 0.8534], ["O", 0.3339, 0.7335, 0.7483], ["O", 0.3667, 0.8542, 0.6914], ["O", 0.513, 0.8585, 0.8539], ["O", 0.6661, 0.8286, 0.6399], ["N", 0.9444, 0.9956, 0.9125], ["Sc", 0.9499, 0.785, 0.7256], ["Sc", 0.0817, 0.4388, 0.8741], ["Sc", 0.1253, 0.0454, 0.9379], ["O", 0.1784, 0.3732, 0.9578], ["Sc", 0.8384, 0.9949, 0.6642], ["O", 0.4684, 0.4666, 0.936], ["Al", 0.6717, 0.1638, 0.6589], ["O", 0.5016, 0.1817, 0.6851], ["O", 0.3526, 0.1865, 0.6416], ["Sc", 0.9989, 0.8335, 0.6618], ["Sc", 0.3041, 0.111, 0.8844], ["O", 0.0196, 0.5143, 0.638], ["O", 0.5244, 0.4781, 0.6396], ["Sc", 0.8546, 0.0588, 0.8815], ["O", 0.2126, 0.9908, 0.8016], ["Al", 0.5007, 0.1842, 0.724], ["Sc", 0.8492, 0.5063, 0.935], ["Sc", 0.4558, 0.4519, 0.7193], ["Sc", 0.9186, 0.5137, 0.7725], ["O", 0.3096, 0.1749, 0.9636], ["Al", 0.652, 0.1414, 0.9389], ["O", 0.0209, 0.4224, 0.7992], ["O", 0.0307, 0.0664, 0.8535], ["Sc", 0.1147, 0.3359, 0.7754], ["O", 0.5343, 0.6888, 0.6903], ["O", 0.8114, 0.3003, 0.6835], ["O", 0.8252, 0.5958, 0.7974], ["O", 0.7577, 0.3321, 0.7863], ["N", 0.1007, 0.1711, 0.7944], ["O", 0.8195, 0.4327, 0.8402], ["Al", 0.5488, 0.9016, 0.8162], ["O", 0.3619, 0.817, 0.9144], ["Sc", 0.9262, 0.8215, 0.8929], ["Sc", 0.1609, 0.6576, 0.6661], ["Sc", 0.6566, 0.6418, 0.937], ["O", 0.9963, 0.4989, 0.9079]]}, "structure_after_r2scan": {"lattice_angstrom": [[9.567, 5.524, 0.0], [-9.567, 5.524, 0.0], [0.0, 0.0, 46.718]], "sites_fractional": [["Ga", 0.0038, 0.5036, 0.5991], ["Ga", 0.1716, 0.8332, 0.6008], ["Ga", 0.0038, 0.001, 0.5996], ["Ga", 0.1688, 0.3328, 0.5999], ["Ga", 0.3356, 0.668, 0.6021], ["Ga", 0.3394, 0.1696, 0.6011], ["Ga", 0.503, 0.4958, 0.6013], ["Ga", 0.6687, 0.8318, 0.6], ["Ga", 0.504, 0.0012, 0.6011], ["Ga", 0.6689, 0.3309, 0.6003], ["Ga", 0.8345, 0.6661, 0.6001], ["Ga", 0.8338, 0.1659, 0.5979], ["N", 0.1717, 0.6689, 0.5864], ["N", 0.337, 0.0016, 0.5877], ["N", 0.172, 0.1667, 0.5867], ["N", 0.3375, 0.5016, 0.5881], ["N", 0.5024, 0.8341, 0.5873], ["N", 0.5033, 0.3319, 0.5863], ["N", 0.6667, 0.6649, 0.5866], ["N", 0.8357, 0.9986, 0.5864], ["N", 0.667, 0.1654, 0.5858], ["N", 0.8341, 0.499, 0.5869], ["N", 0.0044, 0.8335, 0.5869], ["N", 0.0021, 0.3345, 0.5861], ["Ga", 0.1679, 0.6674, 0.545], ["Ga", 0.334, 0.0005, 0.5455], ["Ga", 0.1678, 0.1668, 0.545], ["Ga", 0.3344, 0.5009, 0.5458], ["Ga", 0.5, 0.8335, 0.5455], ["Ga", 0.5003, 0.3331, 0.545], ["Ga", 0.6663, 0.6661, 0.5451], ["Ga", 0.8335, 0.9994, 0.5447], ["Ga", 0.666, 0.1664, 0.5446], ["Ga", 0.833, 0.4997, 0.5451], ["Ga", 0.0008, 0.8332, 0.5452], ["Ga", 0.0006, 0.3338, 0.5447], ["N", 0.0, 0.5, 0.5313], ["N", 0.1667, 0.8333, 0.5313], ["N", 0.0, 0.0, 0.5313], ["N", 0.1667, 0.3333, 0.5313], ["N", 0.3333, 0.6667, 0.5313], ["N", 0.3333, 0.1667, 0.5313], ["N", 0.5, 0.5, 0.5313], ["N", 0.6667, 0.8333, 0.5313], ["N", 0.5, 0.0, 0.5313], ["N", 0.6667, 0.3333, 0.5313], ["N", 0.8333, 0.6667, 0.5313], ["N", 0.8333, 0.1667, 0.5313], ["Ga", 0.0, 0.5, 0.4894], ["Ga", 0.1667, 0.8333, 0.4894], ["Ga", 0.0, 0.0, 0.4894], ["Ga", 0.1667, 0.3333, 0.4894], ["Ga", 0.3333, 0.6667, 0.4894], ["Ga", 0.3333, 0.1667, 0.4894], ["Ga", 0.5, 0.5, 0.4894], ["Ga", 0.6667, 0.8333, 0.4894], ["Ga", 0.5, 0.0, 0.4894], ["Ga", 0.6667, 0.3333, 0.4894], ["Ga", 0.8333, 0.6667, 0.4894], ["Ga", 0.8333, 0.1667, 0.4894], ["N", 0.1667, 0.6667, 0.4757], ["N", 0.3333, 1.0, 0.4757], ["N", 0.1667, 0.1667, 0.4757], ["N", 0.3333, 0.5, 0.4757], ["N", 0.5, 0.8333, 0.4757], ["N", 0.5, 0.3333, 0.4757], ["N", 0.6667, 0.6667, 0.4757], ["N", 0.8333, 1.0, 0.4757], ["N", 0.6667, 0.1667, 0.4757], ["N", 0.8333, 0.5, 0.4757], ["N", 0.0, 0.8333, 0.4757], ["N", 1.0, 0.3333, 0.4757], ["Ga", 0.1667, 0.6667, 0.4338], ["Ga", 0.3333, 1.0, 0.4338], ["Ga", 0.1667, 0.1667, 0.4338], ["Ga", 0.3333, 0.5, 0.4338], ["Ga", 0.5, 0.8333, 0.4338], ["Ga", 0.5, 0.3333, 0.4338], ["Ga", 0.6667, 0.6667, 0.4338], ["Ga", 0.8333, 1.0, 0.4338], ["Ga", 0.6667, 0.1667, 0.4338], ["Ga", 0.8333, 0.5, 0.4338], ["Ga", 0.0, 0.8333, 0.4338], ["Ga", 1.0, 0.3333, 0.4338], ["N", 0.0, 0.5, 0.4201], ["N", 0.1667, 0.8333, 0.4201], ["N", 0.0, 0.0, 0.4201], ["N", 0.1667, 0.3333, 0.4201], ["N", 0.3333, 0.6667, 0.4201], ["N", 0.3333, 0.1667, 0.4201], ["N", 0.5, 0.5, 0.4201], ["N", 0.6667, 0.8333, 0.4201], ["N", 0.5, 0.0, 0.4201], ["N", 0.6667, 0.3333, 0.4201], ["N", 0.8333, 0.6667, 0.4201], ["N", 0.8333, 0.1667, 0.4201], ["Ga", 0.0, 0.5, 0.3782], ["Ga", 0.1667, 0.8333, 0.3782], ["Ga", 0.0, 0.0, 0.3782], ["Ga", 0.1667, 0.3333, 0.3782], ["Ga", 0.3333, 0.6667, 0.3782], ["Ga", 0.3333, 0.1667, 0.3782], ["Ga", 0.5, 0.5, 0.3782], ["Ga", 0.6667, 0.8333, 0.3782], ["Ga", 0.5, 0.0, 0.3782], ["Ga", 0.6667, 0.3333, 0.3782], ["Ga", 0.8333, 0.6667, 0.3782], ["Ga", 0.8333, 0.1667, 0.3782], ["N", 0.1667, 0.6667, 0.3645], ["N", 0.3333, 1.0, 0.3645], ["N", 0.1667, 0.1667, 0.3645], ["N", 0.3333, 0.5, 0.3645], ["N", 0.5, 0.8333, 0.3645], ["N", 0.5, 0.3333, 0.3645], ["N", 0.6667, 0.6667, 0.3645], ["N", 0.8333, 1.0, 0.3645], ["N", 0.6667, 0.1667, 0.3645], ["N", 0.8333, 0.5, 0.3645], ["N", 0.0, 0.8333, 0.3645], ["N", 1.0, 0.3333, 0.3645], ["H", 0.3333, 1.0, 0.3427], ["H", 0.1667, 0.1667, 0.3427], ["H", 0.3333, 0.5, 0.3427], ["H", 0.5, 0.8333, 0.3427], ["H", 0.6667, 0.6667, 0.3427], ["H", 0.6667, 0.1667, 0.3427], ["H", 0.8333, 0.5, 0.3427], ["H", 0.0, 0.8333, 0.3427], ["H", 1.0, 0.3333, 0.3427], ["Ga", 0.9976, 0.5027, 0.0019], ["Ga", 0.1686, 0.8391, 0.997], ["Ga", 0.9956, 0.0018, 0.0039], ["Ga", 0.1638, 0.3321, 0.9971], ["Ga", 0.3293, 0.6669, 0.0009], ["Ga", 0.328, 0.1652, 0.0023], ["Ga", 0.4979, 0.4993, 0.0058], ["Ga", 0.6587, 0.8294, 0.9972], ["Ga", 0.4982, 0.0002, 0.0001], ["Ga", 0.672, 0.3331, 0.9949], ["Ga", 0.8298, 0.6624, 0.0012], ["Ga", 0.8264, 0.1663, 0.0006], ["N", 0.166, 0.6719, 0.0138], ["N", 0.333, 0.0003, 0.014], ["N", 0.165, 0.1718, 0.0152], ["N", 0.3299, 0.4989, 0.0134], ["N", 0.4973, 0.833, 0.0135], ["N", 0.5033, 0.3343, 0.0125], ["N", 0.6637, 0.6685, 0.0141], ["N", 0.8224, 0.9957, 0.0143], ["N", 0.6604, 0.1678, 0.0139], ["N", 0.8281, 0.4955, 0.0144], ["N", 0.9989, 0.8317, 0.0131], ["N", 0.9992, 0.3331, 0.0128], ["Ga", 0.1666, 0.6684, 0.0553], ["Ga", 0.3332, 0.9989, 0.0555], ["Ga", 0.1667, 0.1685, 0.0561], ["Ga", 0.3311, 0.4994, 0.0559], ["Ga", 0.5007, 0.834, 0.0552], ["Ga", 0.502, 0.3324, 0.0554], ["Ga", 0.6676, 0.669, 0.056], ["Ga", 0.8305, 0.9992, 0.0556], ["Ga", 0.6655, 0.1673, 0.0552], ["Ga", 0.8317, 0.4981, 0.0555], ["Ga", 0.0009, 0.8326, 0.0552], ["Ga", 0.0002, 0.3328, 0.0549], ["N", 0.0, 0.5, 0.0693], ["N", 0.1667, 0.8333, 0.0693], ["N", 0.0, 0.0, 0.0693], ["N", 0.1667, 0.3333, 0.0693], ["N", 0.3333, 0.6667, 0.0693], ["N", 0.3333, 0.1667, 0.0693], ["N", 0.5, 0.5, 0.0693], ["N", 0.6667, 0.8333, 0.0693], ["N", 0.5, 0.0, 0.0693], ["N", 0.6667, 0.3333, 0.0693], ["N", 0.8333, 0.6667, 0.0693], ["N", 0.8333, 0.1667, 0.0693], ["Ga", 0.0, 0.5, 0.1112], ["Ga", 0.1667, 0.8333, 0.1112], ["Ga", 0.0, 0.0, 0.1112], ["Ga", 0.1667, 0.3333, 0.1112], ["Ga", 0.3333, 0.6667, 0.1112], ["Ga", 0.3333, 0.1667, 0.1112], ["Ga", 0.5, 0.5, 0.1112], ["Ga", 0.6667, 0.8333, 0.1112], ["Ga", 0.5, 0.0, 0.1112], ["Ga", 0.6667, 0.3333, 0.1112], ["Ga", 0.8333, 0.6667, 0.1112], ["Ga", 0.8333, 0.1667, 0.1112], ["N", 0.1667, 0.6667, 0.1249], ["N", 0.3333, 1.0, 0.1249], ["N", 0.1667, 0.1667, 0.1249], ["N", 0.3333, 0.5, 0.1249], ["N", 0.5, 0.8333, 0.1249], ["N", 0.5, 0.3333, 0.1249], ["N", 0.6667, 0.6667, 0.1249], ["N", 0.8333, 1.0, 0.1249], ["N", 0.6667, 0.1667, 0.1249], ["N", 0.8333, 0.5, 0.1249], ["N", 0.0, 0.8333, 0.1249], ["N", 1.0, 0.3333, 0.1249], ["Ga", 0.1667, 0.6667, 0.1668], ["Ga", 0.3333, 1.0, 0.1668], ["Ga", 0.1667, 0.1667, 0.1668], ["Ga", 0.3333, 0.5, 0.1668], ["Ga", 0.5, 0.8333, 0.1668], ["Ga", 0.5, 0.3333, 0.1668], ["Ga", 0.6667, 0.6667, 0.1668], ["Ga", 0.8333, 1.0, 0.1668], ["Ga", 0.6667, 0.1667, 0.1668], ["Ga", 0.8333, 0.5, 0.1668], ["Ga", 0.0, 0.8333, 0.1668], ["Ga", 1.0, 0.3333, 0.1668], ["N", 0.0, 0.5, 0.1805], ["N", 0.1667, 0.8333, 0.1805], ["N", 0.0, 0.0, 0.1805], ["N", 0.1667, 0.3333, 0.1805], ["N", 0.3333, 0.6667, 0.1805], ["N", 0.3333, 0.1667, 0.1805], ["N", 0.5, 0.5, 0.1805], ["N", 0.6667, 0.8333, 0.1805], ["N", 0.5, 0.0, 0.1805], ["N", 0.6667, 0.3333, 0.1805], ["N", 0.8333, 0.6667, 0.1805], ["N", 0.8333, 0.1667, 0.1805], ["Ga", 0.0, 0.5, 0.2224], ["Ga", 0.1667, 0.8333, 0.2224], ["Ga", 0.0, 0.0, 0.2224], ["Ga", 0.1667, 0.3333, 0.2224], ["Ga", 0.3333, 0.6667, 0.2224], ["Ga", 0.3333, 0.1667, 0.2224], ["Ga", 0.5, 0.5, 0.2224], ["Ga", 0.6667, 0.8333, 0.2224], ["Ga", 0.5, 0.0, 0.2224], ["Ga", 0.6667, 0.3333, 0.2224], ["Ga", 0.8333, 0.6667, 0.2224], ["Ga", 0.8333, 0.1667, 0.2224], ["N", 0.1667, 0.6667, 0.2361], ["N", 0.3333, 1.0, 0.2361], ["N", 0.1667, 0.1667, 0.2361], ["N", 0.3333, 0.5, 0.2361], ["N", 0.5, 0.8333, 0.2361], ["N", 0.5, 0.3333, 0.2361], ["N", 0.6667, 0.6667, 0.2361], ["N", 0.8333, 1.0, 0.2361], ["N", 0.6667, 0.1667, 0.2361], ["N", 0.8333, 0.5, 0.2361], ["N", 0.0, 0.8333, 0.2361], ["N", 1.0, 0.3333, 0.2361], ["H", 0.3333, 1.0, 0.2579], ["H", 0.1667, 0.1667, 0.2579], ["H", 0.3333, 0.5, 0.2579], ["H", 0.5, 0.8333, 0.2579], ["H", 0.6667, 0.6667, 0.2579], ["H", 0.6667, 0.1667, 0.2579], ["H", 0.8333, 0.5, 0.2579], ["H", 0.0, 0.8333, 0.2579], ["H", 1.0, 0.3333, 0.2579], ["O", 0.9183, 0.8765, 0.8023], ["O", 0.5536, 0.6308, 0.7499], ["O", 0.106, 0.6782, 0.7924], ["O", 0.3282, 0.6747, 0.9614], ["Al", 0.3241, 0.9436, 0.9307], ["O", 0.9867, 0.27, 0.7409], ["O", 0.2741, 0.2321, 0.9129], ["O", 0.1136, 0.4806, 0.688], ["N", 0.8426, 0.8313, 0.6898], ["N", 0.6362, 0.8095, 0.9551], ["N", 0.4637, 0.1185, 0.9151], ["Sc", 0.7982, 0.1572, 0.7177], ["Sc", 0.6776, 0.4082, 0.8132], ["O", 0.7868, 0.1488, 0.9626], ["Sc", 0.6847, 0.7983, 0.7228], ["N", 0.4286, 0.0221, 0.7472], ["Al", 0.4739, 0.8151, 0.9446], ["Sc", 0.9932, 0.3342, 0.657], ["O", 0.5783, 0.5108, 0.8082], ["Al", 0.2911, 0.3864, 0.9278], ["O", 0.9963, 0.1762, 0.6851], ["Sc", 0.6711, 0.6544, 0.6634], ["Sc", 0.339, 0.0009, 0.6675], ["O", 0.196, 0.3851, 0.8423], ["Al", 0.4532, 0.8892, 0.7288], ["O", 0.6863, 0.2304, 0.7343], ["O", 0.1038, 0.9038, 0.7546], ["O", 0.1809, 0.8361, 0.6409], ["O", 0.4862, 0.3151, 0.7384], ["O", 0.8916, 0.5699, 0.735], ["O", 0.639, 0.4707, 0.6873], ["O", 0.991, 0.0311, 0.9664], ["O", 0.1719, 0.6432, 0.8522], ["O", 0.3293, 0.5318, 0.7937], ["O", 0.7854, 0.6206, 0.9637], ["O", 0.172, 0.9996, 0.683], ["O", 0.6864, 0.0723, 0.8076], ["Sc", 0.4051, 0.4607, 0.8303], ["Sc", 0.7229, 0.7001, 0.7869], ["Sc", 0.821, 0.006, 0.9432], ["O", 0.4887, 0.5873, 0.861], ["Sc", 0.2633, 0.8742, 0.7732], ["O", 0.8375, 0.681, 0.6388], ["O", 0.2832, 0.4438, 0.7415], ["Al", 0.3896, 0.6057, 0.7593], ["N", 0.7865, 0.8499, 0.8652], ["O", 0.8206, 0.1644, 0.6373], ["O", 0.301, 0.3242, 0.6923], ["O", 0.3394, 0.6915, 0.6414], ["Sc", 0.4745, 0.278, 0.9389], ["Sc", 0.6069, 0.1426, 0.7762], ["O", 0.4937, 0.979, 0.9587], ["O", 0.9997, 0.5285, 0.9633], ["O", 0.6393, 0.9484, 0.7342], ["O", 0.3836, 0.8332, 0.8057], ["Sc", 0.1486, 0.5348, 0.9379], ["Sc", 0.5075, 0.8255, 0.6651], ["Sc", 0.1414, 0.3472, 0.7104], ["Al", 0.927, 0.9011, 0.8389], ["Al", 0.082, 0.993, 0.785], ["Al", 0.529, 0.3307, 0.6593], ["Sc", 0.18, 0.175, 0.6645], ["O", 0.7203, 0.0651, 0.9124], ["O", 0.0044, 0.679, 0.6868], ["O", 0.7988, 0.6328, 0.91], ["Al", 0.3592, 0.1051, 0.8244], ["O", 0.1457, 0.3087, 0.6383], ["O", 0.1818, 0.9393, 0.906], ["O", 0.6857, 0.0248, 0.6813], ["Al", 0.1504, 0.2101, 0.833], ["O", 0.6214, 0.7809, 0.8126], ["O", 0.5145, 0.0105, 0.6413], ["N", 0.6724, 0.3181, 0.9533], ["O", 0.9939, 0.7941, 0.8528], ["O", 0.3243, 0.2291, 0.8427], ["Al", 0.6121, 0.7546, 0.8518], ["Sc", 0.9827, 0.6425, 0.8304], ["Sc", 0.2288, 0.619, 0.812], ["O", 0.2249, 0.4665, 0.9054], ["O", 0.1922, 0.8844, 0.9585], ["Sc", 0.8317, 0.4837, 0.6968], ["O", 0.6535, 0.3006, 0.6397], ["Sc", 0.3487, 0.8334, 0.8693], ["O", 0.0042, 0.0028, 0.6394], ["O", 0.9231, 0.2498, 0.8608], ["O", 0.519, 0.2027, 0.8077], ["O", 0.8187, 0.7874, 0.7494], ["Sc", 0.8597, 0.2761, 0.822], ["O", 0.3589, 0.0056, 0.8545], ["O", 0.3504, 0.7352, 0.7493], ["O", 0.3753, 0.8558, 0.6923], ["O", 0.5285, 0.8614, 0.8546], ["O", 0.6696, 0.8272, 0.64], ["N", 0.947, 0.9924, 0.9123], ["Sc", 0.9621, 0.785, 0.7256], ["Sc", 0.0867, 0.4392, 0.8739], ["Sc", 0.1292, 0.0471, 0.9375], ["O", 0.1806, 0.3718, 0.9578], ["Sc", 0.8421, 0.9941, 0.6641], ["O", 0.4723, 0.4711, 0.9385], ["Al", 0.6744, 0.1623, 0.6591], ["O", 0.5078, 0.1804, 0.6855], ["O", 0.3564, 0.1847, 0.6419], ["Sc", 0.0027, 0.8316, 0.6617], ["Sc", 0.3207, 0.1148, 0.885], ["O", 0.0226, 0.5119, 0.6382], ["O", 0.5283, 0.4764, 0.6397], ["Sc", 0.8569, 0.0547, 0.8808], ["O", 0.2253, 0.9878, 0.8026], ["Al", 0.5101, 0.1842, 0.7245], ["Sc", 0.8518, 0.5062, 0.9351], ["Sc", 0.4638, 0.449, 0.7191], ["Sc", 0.9308, 0.5114, 0.772], ["O", 0.3131, 0.1732, 0.964], ["Al", 0.6433, 0.1387, 0.9371], ["O", 0.0339, 0.4184, 0.7986], ["O", 0.0326, 0.0691, 0.8531], ["Sc", 0.1285, 0.3332, 0.7749], ["O", 0.5417, 0.6894, 0.6906], ["O", 0.8154, 0.299, 0.6834], ["O", 0.8388, 0.5959, 0.7968], ["O", 0.7705, 0.3314, 0.7867], ["N", 0.1178, 0.1712, 0.7945], ["O", 0.8415, 0.4392, 0.8398], ["Al", 0.5586, 0.9001, 0.8166], ["O", 0.3673, 0.8176, 0.9141], ["Sc", 0.9311, 0.8185, 0.8926], ["Sc", 0.1637, 0.655, 0.6659], ["Sc", 0.6626, 0.6451, 0.937], ["O", 0.0004, 0.5002, 0.908]]}, "definitions": "The barrier for holes is the channel's valence edge less the insulator's, and that for electrons is the insulator's conduction edge less the channel's. By our own rule, the glass's valence edge passes over one filled level for every 20 anions, which in oxides usually puts it 0.2 to 0.7 eV under the highest, and with nitrogen can put it further. Its conduction edge passes over up to as many empty levels that are spread over fewer than ten atoms.", "run_times": ["r²SCAN and HSE06 on the channel's crystal (4 atoms): 11 s on 16 vCPUs (Intel Xeon).", "melt, quench and vibrations of the glass with PET-MAD, 6 runs (114 atoms): 1,691 to 1,789 s each on 4 vCPUs (AMD EPYC).", "r²SCAN relaxation of the glass in the DFT code, 6 runs (114 atoms): 129 to 417 s each on 16 vCPUs (AMD EPYC, Intel Xeon).", "levels of the glass in the DFT code, once with HSE06 and twice with dielectric-dependent PBE0, 6 runs (114 atoms): 328 to 854 s each on 16 vCPUs (Intel Xeon).", "melt and quench of the insulator on the channel with PET-MAD, 10 runs (298 atoms): 1,222 to 1,636 s each on 16 vCPUs (AMD EPYC).", "r²SCAN relaxation of the stack in the DFT code, 10 runs (388 atoms): 391 to 785 s each on 16 vCPUs (AMD EPYC, Intel Xeon)."]}